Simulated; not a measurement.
{"material": "amorphous SiO₂/largely crystalline HfO₂ with an oxide layer of 75% Zr and 25% Sc", "family": "dipole layers between amorphous silica and largely crystalline hafnia", "design": {"dopant": "Zr", "codopant": "Sc", "share": 25}, "added_cations_1e14_per_cm2": {"Sc": 1.81, "Zr": 5.44}, "method": "Learned potentials made this structure. NEP89 quenched the two films, and PET-MAD relaxed them, and then, with every mass set to 25 u, melted the middle of the stack at 5000 K, held it at 3200 K for 4.5 ps, cooled it to 1400 K in 9 ps and then to 100 K, and relaxed it. r²SCAN at 500 eV (PAW, Γ point, dipole correction) then relaxed it for up to 12 steps, towards 0.12 eV/Å. Atoms tagged 0 stayed where the potentials put them, and those tagged 2 moved as one body. The undoped stacks' and crystalline oxides' values were calculated beforehand in the DFT code, with the same PAW files. A threshold shift is the vacuum step of a blank, which is the same stack with a layer of HfO₂, less this stack's.", "check_against_measurements": "This method missed its check: for six elements, differences between mean shifts were 0.32 V off, where 0.25 was allowed and predicting no change gives 0.44. That supports a large change's direction, and not its size. The other quantities are unchecked. Measured with Sc alone, in other stacks: −0.05 V for a whole film of its oxide, with fixed charge taken out (Adachi et al., ECS Transactions 11(4), 157, 2007). No measured shift was compared for Zr.", "limits": "There is no silicon channel, gate metal or fixed charge, and the layer was put at the interface by hand. The potentials have no explicit long-range electrostatics. PET-MAD's energies favour large dipoles more than r²SCAN's do, so it probably exaggerates differences between layers. The slab's free faces can set its gap. The melt's height is fixed by an assumed volume for each oxide, which the added thickness mostly repeats.", "note": "This is one small glass. Its step scatters from glass to glass by 0.6 to 1.2 V, depending on the layer, so only the mean of many is a prediction. A state's shares are as the DFT code divides it among the atoms, and another division would give other shares.", "zero_of_the_shifts": "The blank only adds HfO₂ to HfO₂, which should shift nothing, yet its vacuum step lies 0.26 ± 0.05 V from that of the stack with no layer, for an unknown cause. So the zero of these shifts is unsure by about that much, and those from the blank were mostly more negative than the measured ones. This layer's mean shift is negative from the blank and positive from the stack with no layer, so the calculation doesn't show which way it moves a threshold.", "threshold_shift_of_all_cells_V": {"mean": -0.095, "standard_error": 0.066, "cells": 127, "mean_from_the_stack_with_no_layer": 0.167}, "r2SCAN": {"vacuum_step_hafnia_less_silica_eV": -0.351, "slab_gap_eV": 3.77, "highest_filled_state_shares": {"O": 0.95, "Si": 0.0, "Hf": 0.05, "Sc": 0.0, "Zr": 0.0}, "lowest_empty_state_shares": {"O": 0.36, "Si": 0.02, "Hf": 0.02, "Sc": 0.11, "Zr": 0.5}, "threshold_shift_V": -1.233, "largest_force_left_eV_per_angstrom": 0.112, "dopants": {"Sc": {"effective_coordination_number": 5.32, "oxygen_bond_angstrom": 2.096, "share_of_its_oxygens_on_Si": 0.11, "share_of_its_oxygens_on_Hf": 0.78}, "Zr": {"effective_coordination_number": 4.93, "oxygen_bond_angstrom": 2.052, "share_of_its_oxygens_on_Si": 0.36, "share_of_its_oxygens_on_Hf": 0.52}}, "Si_O_Si_bridges": 43, "oxygens_on_one_Si": 10, "O_O_bonds": 0}, "structure_from_the_learned_potentials": {"cell_angstrom": [10.5, 10.5, 29.0], "elements": "O O Si O O O O Si O O O Si O O O Si O Si Si O O O O O O O Si O Si Si O O O Si O O Si O Si O Si O O O O Si O O Si O Si O O O O Si O O Si O O Si Si O O Si Si O Si Si O O O Hf O Hf O Hf Hf Hf Hf Hf O O O O O Hf O O O O O O O Hf O Hf O Hf O Hf O O Hf O Hf O Hf O O O Hf O O O O Hf O O O O O Hf O Hf Hf O O O Hf O Hf O O O O Hf O Hf O O O O Sc O O O Zr Zr O O Zr O Sc O Zr O Zr O O O Zr O O O O", "tags": "01110110011110011111010011011001010100000110011000001100011110110000110111122212122222121112121122212221112212111122212212121121121111112222212111111111111111111111111", "positions_angstrom": [[8.967, 6.445, 8.19], [1.76, 3.713, 10.462], [2.919, 3.751, 11.61], [4.789, 6.822, 9.723], [9.405, 0.626, 8.076], [8.227, 5.616, 12.335], [9.452, 4.902, 10.332], [9.169, 3.607, 6.321], [5.308, 5.463, 5.363], [2.414, 5.932, 14.88], [6.21, 1.924, 10.624], [7.367, 6.852, 11.76], [3.767, 7.904, 11.825], [7.286, 8.563, 7.954], [1.901, 3.538, 7.603], [0.615, 10.458, 12.105], [10.013, 9.467, 12.753], [2.048, 4.375, 8.977], [9.545, 10.445, 9.55], [2.882, 9.459, 9.73], [4.008, 9.13, 7.443], [3.681, 4.61, 9.032], [6.119, 5.39, 7.795], [0.86, 5.498, 8.864], [4.508, 10.474, 11.46], [7.328, 1.041, 12.861], [3.455, 10.267, 8.438], [8.441, 2.898, 11.435], [3.317, 9.373, 11.295], [6.698, 5.622, 6.243], [3.082, 10.198, 5.281], [0.306, 0.291, 10.518], [2.336, 0.606, 7.615], [7.593, 1.545, 11.33], [7.866, 4.524, 5.896], [0.773, 1.298, 12.981], [9.377, 0.523, 6.449], [7.292, 7.122, 5.888], [1.704, 3.716, 6.0], [3.676, 7.601, 5.147], [1.979, 0.696, 6.02], [2.044, 9.698, 12.207], [5.872, 6.301, 11.942], [3.804, 6.419, 7.327], [4.608, 0.813, 8.961], [3.248, 4.602, 14.477], [3.817, 2.468, 11.223], [8.884, 2.026, 5.997], [8.414, 7.812, 8.865], [9.402, 3.874, 7.906], [4.685, 5.792, 8.518], [0.396, 0.261, 5.872], [8.259, 0.385, 10.436], [2.144, 9.614, 18.123], [2.661, 4.949, 5.438], [9.754, 5.168, 8.811], [0.123, 4.007, 5.639], [10.188, 4.087, 12.884], [7.464, 2.037, 14.145], [3.546, 5.25, 11.575], [7.702, 7.322, 10.252], [7.172, 8.71, 6.32], [9.053, 4.355, 11.777], [2.505, 3.696, 13.259], [8.358, 9.813, 5.951], [4.127, 9.036, 5.826], [3.829, 6.07, 5.744], [2.122, 2.226, 5.444], [4.456, 6.547, 11.285], [4.746, 1.306, 10.542], [5.762, 9.239, 5.654], [9.585, 8.846, 9.252], [7.718, 4.107, 16.496], [7.385, 3.045, 18.279], [4.437, 6.964, 17.217], [3.85, 9.425, 22.318], [0.348, 5.544, 23.798], [2.097, 1.589, 23.421], [4.202, 8.225, 18.789], [7.345, 4.181, 22.328], [6.348, 6.079, 17.992], [2.098, 6.841, 23.426], [9.088, 5.591, 21.846], [7.35, 7.989, 23.853], [9.086, 0.341, 21.835], [0.348, 7.987, 23.848], [3.898, 9.677, 20.199], [0.347, 4.178, 22.323], [7.379, 9.756, 20.128], [0.699, 1.432, 16.05], [3.903, 1.688, 19.934], [5.601, 8.311, 22.037], [5.506, 4.255, 17.718], [2.097, 5.59, 21.842], [5.442, 8.795, 14.934], [0.568, 8.241, 18.632], [7.345, 2.736, 23.85], [7.347, 9.427, 22.318], [9.094, 3.065, 22.034], [9.195, 5.429, 19.704], [9.097, 8.311, 22.034], [0.346, 9.426, 22.319], [7.342, 0.294, 23.792], [0.374, 4.337, 20.274], [4.422, 7.189, 15.269], [0.422, 9.676, 20.211], [9.093, 1.59, 23.42], [5.596, 3.064, 22.036], [2.161, 0.559, 19.685], [5.599, 5.593, 21.844], [2.499, 1.656, 17.831], [9.555, 4.09, 18.203], [0.644, 2.872, 17.66], [3.898, 0.552, 15.601], [3.849, 0.291, 23.791], [2.099, 3.062, 22.031], [0.348, 2.734, 23.843], [9.08, 0.398, 19.661], [5.595, 0.342, 21.832], [3.848, 7.986, 23.848], [7.321, 4.557, 19.697], [2.098, 8.311, 22.034], [8.347, 6.448, 18.068], [5.599, 6.84, 23.431], [5.691, 1.845, 18.085], [3.911, 3.092, 18.455], [5.596, 1.587, 23.421], [8.792, 1.559, 17.732], [3.699, 4.37, 20.077], [0.34, 0.294, 23.791], [5.75, 0.518, 19.708], [7.485, 1.754, 19.907], [2.005, 5.436, 19.769], [9.569, 9.605, 18.046], [9.605, 6.892, 14.839], [0.395, 1.6, 19.343], [7.344, 5.544, 23.808], [9.096, 6.842, 23.43], [3.844, 2.734, 23.85], [3.848, 4.178, 22.325], [2.095, 0.339, 21.838], [5.68, 7.193, 19.446], [3.848, 5.544, 23.8], [0.448, 6.838, 17.161], [9.328, 5.442, 16.473], [4.656, 5.381, 14.102], [0.092, 6.853, 19.91], [7.518, 8.083, 12.772], [0.285, 2.792, 14.203], [5.945, 4.212, 15.407], [6.467, 1.695, 15.383], [6.302, 6.182, 15.868], [9.422, 0.252, 16.316], [5.382, 9.756, 17.957], [1.058, 7.373, 15.401], [7.905, 9.803, 15.433], [5.703, 10.394, 16.027], [9.006, 1.857, 14.686], [2.209, 10.406, 16.223], [0.276, 9.389, 15.521], [7.026, 3.553, 13.825], [2.467, 7.282, 19.186], [8.849, 8.568, 14.075], [2.77, 8.488, 15.611], [3.834, 3.631, 15.635], [2.099, 4.19, 18.105], [0.244, 3.991, 15.871]]}, "structure_after_r2SCAN": {"cell_angstrom": [10.5, 10.5, 29.0], "elements": "O O Si O O O O Si O O O Si O O O Si O Si Si O O O O O O O Si O Si Si O O O Si O O Si O Si O Si O O O O Si O O Si O Si O O O O Si O O Si O O Si Si O O Si Si O Si Si O O O Hf O Hf O Hf Hf Hf Hf Hf O O O O O Hf O O O O O O O Hf O Hf O Hf O Hf O O Hf O Hf O Hf O O O Hf O O O O Hf O O O O O Hf O Hf Hf O O O Hf O Hf O O O O Hf O Hf O O O O Sc O O O Zr Zr O O Zr O Sc O Zr O Zr O O O Zr O O O O", "tags": "01110110011110011111010011011001010100000110011000001100011110110000110111122212122222121112121122212221112212111122212212121121121111112222212111111111111111111111111", "positions_angstrom": [[8.967, 6.445, 8.19], [1.792, 3.726, 10.473], [2.975, 3.783, 11.597], [4.792, 6.844, 9.702], [9.405, 0.626, 8.076], [8.198, 5.582, 12.299], [9.445, 4.883, 10.32], [9.169, 3.607, 6.321], [5.308, 5.463, 5.363], [2.594, 5.999, 14.82], [6.256, 1.898, 10.631], [7.405, 6.867, 11.753], [3.759, 7.932, 11.816], [7.286, 8.563, 7.954], [1.901, 3.538, 7.603], [0.666, 10.555, 12.055], [10.028, 9.639, 12.735], [2.049, 4.375, 8.979], [9.566, 10.436, 9.539], [2.887, 9.461, 9.726], [4.008, 9.13, 7.443], [3.683, 4.611, 9.024], [6.119, 5.39, 7.795], [0.86, 5.498, 8.864], [4.512, 10.497, 11.455], [7.4, 1.028, 12.876], [3.455, 10.267, 8.438], [8.518, 2.85, 11.422], [3.322, 9.401, 11.29], [6.698, 5.622, 6.243], [3.082, 10.198, 5.281], [0.346, 0.322, 10.459], [2.336, 0.606, 7.615], [7.64, 1.513, 11.336], [7.866, 4.524, 5.896], [0.919, 1.429, 12.847], [9.377, 0.523, 6.449], [7.292, 7.122, 5.888], [1.704, 3.716, 6.0], [3.676, 7.601, 5.147], [1.979, 0.696, 6.02], [2.05, 9.722, 12.195], [5.884, 6.412, 11.941], [3.804, 6.419, 7.327], [4.608, 0.813, 8.961], [3.412, 4.653, 14.459], [3.883, 2.513, 11.194], [8.884, 2.026, 5.997], [8.414, 7.812, 8.865], [9.402, 3.874, 7.906], [4.685, 5.792, 8.518], [0.396, 0.261, 5.872], [8.285, 0.346, 10.438], [2.414, 9.714, 18.011], [2.661, 4.949, 5.438], [9.754, 5.168, 8.811], [0.123, 4.007, 5.639], [10.239, 4.149, 12.85], [7.637, 2.073, 14.114], [3.581, 5.288, 11.551], [7.705, 7.323, 10.238], [7.172, 8.71, 6.32], [9.064, 4.336, 11.771], [2.611, 3.739, 13.258], [8.358, 9.813, 5.951], [4.127, 9.036, 5.826], [3.829, 6.07, 5.744], [2.122, 2.226, 5.444], [4.473, 6.597, 11.268], [4.778, 1.318, 10.532], [5.762, 9.239, 5.654], [9.6, 8.836, 9.24], [7.947, 4.203, 16.393], [7.649, 3.15, 18.193], [4.664, 7.103, 17.106], [4.122, 9.531, 22.228], [0.62, 5.65, 23.708], [2.369, 1.694, 23.331], [4.432, 8.341, 18.694], [7.617, 4.287, 22.238], [6.572, 6.19, 17.898], [2.37, 6.946, 23.336], [9.36, 5.697, 21.756], [7.622, 8.095, 23.763], [9.358, 0.446, 21.745], [0.62, 8.092, 23.758], [4.158, 9.781, 20.11], [0.619, 4.284, 22.233], [7.648, 9.868, 20.025], [0.927, 1.527, 15.949], [4.148, 1.791, 19.846], [5.872, 8.416, 21.947], [5.729, 4.368, 17.608], [2.368, 5.696, 21.752], [5.665, 8.852, 14.842], [0.829, 8.346, 18.538], [7.617, 2.842, 23.76], [7.619, 9.533, 22.228], [9.366, 3.17, 21.944], [9.439, 5.55, 19.617], [9.369, 8.416, 21.944], [0.618, 9.532, 22.229], [7.614, 0.4, 23.702], [0.621, 4.456, 20.185], [4.621, 7.262, 15.162], [0.702, 9.779, 20.115], [9.365, 1.696, 23.33], [5.868, 3.17, 21.946], [2.42, 0.66, 19.596], [5.871, 5.699, 21.754], [2.723, 1.766, 17.745], [9.806, 4.231, 18.113], [0.879, 2.964, 17.59], [4.123, 0.619, 15.485], [4.121, 0.397, 23.701], [2.371, 3.167, 21.941], [0.62, 2.84, 23.753], [9.354, 0.516, 19.584], [5.867, 0.447, 21.742], [4.12, 8.091, 23.758], [7.571, 4.665, 19.594], [2.37, 8.417, 21.944], [8.562, 6.561, 17.957], [5.871, 6.946, 23.341], [5.945, 1.971, 18.04], [4.145, 3.195, 18.37], [5.867, 1.693, 23.331], [9.115, 1.713, 17.65], [3.956, 4.48, 19.976], [0.611, 0.399, 23.701], [6.013, 0.626, 19.629], [7.767, 1.863, 19.809], [2.255, 5.537, 19.682], [9.835, 9.734, 17.964], [9.8, 6.977, 14.737], [0.662, 1.722, 19.297], [7.616, 5.65, 23.718], [9.368, 6.947, 23.34], [4.116, 2.839, 23.76], [4.12, 4.283, 22.235], [2.366, 0.444, 21.748], [5.898, 7.3, 19.347], [4.119, 5.649, 23.71], [0.672, 6.968, 17.044], [9.548, 5.542, 16.385], [4.821, 5.399, 14.041], [0.326, 6.971, 19.804], [7.645, 8.093, 12.746], [0.47, 2.884, 14.141], [6.136, 4.28, 15.35], [6.695, 1.775, 15.4], [6.502, 6.253, 15.759], [9.651, 0.352, 16.241], [5.619, 9.871, 17.872], [1.259, 7.485, 15.277], [8.091, 9.879, 15.436], [5.917, 10.452, 15.944], [9.194, 1.904, 14.598], [2.432, 10.492, 16.107], [0.488, 9.492, 15.434], [7.174, 3.569, 13.755], [2.704, 7.382, 19.08], [8.949, 8.632, 14.048], [2.982, 8.581, 15.459], [4.014, 3.685, 15.607], [2.322, 4.299, 18.028], [0.461, 4.08, 15.794]]}, "run_times": ["melt and quench of 2 cells with the learned potential PET-MAD, 64 runs (167 atoms): 2,352 to 5,204 s each on 4 vCPUs (AMD EPYC, Intel Xeon).", "r²SCAN relaxation, 128 runs (167 atoms): 99 to 1,208 s each on 16 vCPUs (AMD EPYC, Intel Xeon).", "HSE06 single point, 4 runs (167 atoms): 460 to 646 s each on 16 vCPUs (AMD EPYC)."]}